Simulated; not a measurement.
{"formula": "Sc5RhAu4", "space_group": "P4/mmm", "property": "relaxed structure and formation energy", "method": {"name": "r²SCAN", "program": "our DFT code", "known_error": "On alloys and other crystals with few anions or none in our tests, it missed measured formation enthalpies by 0.05 eV per atom and volumes by 1.5% on average. Its competing phases and elements may have used any of our builds. Put on one zero, their energies agreed within 0.13 meV per atom in nine of ten, but about one magnetic run in fifty ended in another state."}, "notes": ["A learned potential took the relaxation's first steps, and DFT finished it. No distortion of lower symmetry was looked for, except any that an order of spins or orbitals brings, so the crystal may be unstable against one.", "The values with spin–orbit coupling rest on a further run, with no atom moved. All the others leave it out. In our tests on six compounds, our DFT code and VASP differed by 0.01 eV per atom on average in the coupling's effect on the formation energy.", "The hull is built from a list of measured and predicted phases of these elements, in the same method. Most of those were relaxed by a learned potential and then loosely by DFT, which in a few left the potential's cell as it was.", "In our tests the cohesive energies of 22 transition metals missed by 0.4 eV per atom on average, and a compound carries its elements' errors in proportion.", "The states at the Fermi level are averaged over about 0.1 eV.", "A label such as Sc1 counts that element's sites, in the structure's order.", "The formation energy is relative to hcp Sc (ferromagnetic in r²SCAN, unlike the real metal; the moments lower that metal by about 40 meV per Sc atom), fcc Rh and fcc Au.", "Our list of phases has no other structure of this formula, so none was compared."], "structure": {"cell": {"a": 3.326, "c": 17.004}, "sites": [["Sc", "1a", 0, 0, 0], ["Sc", "2g", 0, 0, 0.2041], ["Sc", "2g", 0, 0, 0.4081], ["Rh", "1d", 0.5, 0.5, 0.5], ["Au", "2h", 0.5, 0.5, 0.1008], ["Au", "2h", 0.5, 0.5, 0.3063]], "relaxed_in": "r²SCAN", "before_relaxation": {"source": "a calculated one from the Alexandria database", "space_group": "P4/mmm", "cell": {"a": 3.373, "c": 16.835}, "sites": [["Sc", "1a", 0, 0, 0], ["Sc", "2g", 0, 0, 0.2051], ["Sc", "2g", 0, 0, 0.4084], ["Rh", "1d", 0.5, 0.5, 0.5], ["Au", "2h", 0.5, 0.5, 0.1015], ["Au", "2h", 0.5, 0.5, 0.3056]]}}, "values": {"formation_energy_eV_per_atom": -0.886, "energy_above_hull_meV_per_atom": 17, "cohesive_energy_eV_per_atom": 4.81, "band_gap_eV": 0.0, "states_at_fermi_level_per_eV_per_atom": 0.6, "unenhanced_sommerfeld_coefficient_mJ_per_K2_per_mol_of_atoms": 1.42, "density_g_per_cm3": 9.85, "volume_Å3_per_atom": 18.81, "magnetic_order": "none", "formation_energy_with_spin_orbit_eV_per_atom": -0.912, "band_gap_with_spin_orbit_eV": 0.0, "states_at_fermi_level_with_spin_orbit_per_eV_per_atom": 0.62, "dimensions_of_bonding": 3, "is_polar": false, "nearest_neighbours_Å": {"Sc–Rh": 2.82, "Sc–Au": 2.91}, "neighbours": {"Sc1": "8 Au at 2.91 Å and 6 Sc (4 at 3.33 and 2 at 3.47 Å)", "Sc2": "8 Au (4 at 2.92 and 4 at 2.94 Å) and 6 Sc (4 at 3.33 and 2 at 3.47 Å)", "Sc3": "4 Rh at 2.82 Å, 4 Au at 2.92 Å and 6 Sc (1 at 3.13, 4 at 3.33 and 1 at 3.47 Å)", "Rh": "8 Sc at 2.82 Å, 2 Au at 3.29 Å and 4 Rh at 3.33 Å", "Au1": "8 Sc (4 at 2.91 and 4 at 2.94 Å) and 4 Au at 3.33 Å", "Au2": "8 Sc at 2.92 Å, 1 Rh at 3.29 Å and 4 Au at 3.33 Å"}, "lowest_mixture_of_other_formulas": [{"formula": "ScAu", "space_group": "Cmcm", "share_of_atoms": 0.8, "formation_energy_eV_per_atom": -0.86, "structure_is_by_analogy": true}, {"formula": "ScRh", "space_group": "Pm-3m", "share_of_atoms": 0.2, "formation_energy_eV_per_atom": -1.075, "structure_is_from": "the Materials Project"}], "energy_above_that_mixture_meV_per_atom": 17}, "notes_on_the_results": {"notes": ["The ScAu in the mixture lies 5 meV per atom below a measured form, which is in space group Pm-3m (COD 1510291).", "No lower state came from starting with parallel or opposed spins."]}, "run_times": {"relaxation_and_ground_state": ["The learned potential PET-MAD, first guess at the structure, which DFT may not use (10 atoms): 12 s on 4 vCPUs (AMD EPYC).", "Our DFT code, r²SCAN single point, 9 runs: from 10 s (10 atoms, 196 k-points, light settings) to 30 s (20 atoms, 81 k-points, spin-polarised, light settings) on 4 vCPUs (AMD EPYC), summing to 2.6 min.", "Our DFT code, r²SCAN single point, 3 runs (20 atoms, spin-polarised, light settings): from 10 s to 21 s (both of those: 98 k-points) on 16 vCPUs (AMD EPYC), summing to 51 s.", "Our DFT code, r²SCAN relaxation (10 atoms, 256 k-points, 4 steps): 12 s on 16 vCPUs (AMD EPYC).", "Our DFT code, r²SCAN single point with band energies (10 atoms, 288 k-points, bands at 141 k-points): 12 s on 16 vCPUs (AMD EPYC).", "Our DFT code, r²SCAN single point with density of states (10 atoms, 98 k-points, 784-point k-mesh for the density of states): 18 s on 4 vCPUs (AMD EPYC).", "Our DFT code, r²SCAN+SOC single point with density of states (10 atoms, 98 k-points, 784-point k-mesh for the density of states): 23 s on 16 vCPUs (AMD EPYC).", "Together these used 38 vCPU-minutes."]}}